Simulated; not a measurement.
{"formula": "Tb16B4Br23", "space_group": "C2/m", "property": "electric field gradients and quadrupole couplings", "method": {"name": "r²SCAN+rVV10", "program": "our DFT code", "known_error": "In our tests on 74 crystals, none a known magnet or with a U, 83 quadrupole couplings lay typically 10% from the measured ones, but small ones can be far off, and in four salts with nearly degenerate d orbitals Fe's Mössbauer splittings were mostly 1.6 to 3 times too large."}, "notes": ["The gradients are for atoms at rest. Vzz is the tensor's principal value of largest size. A coupling is the size of eQVzz/h, for the isotope's tabulated quadrupole moment Q (Stone, IAEA, INDC(NDS)-0833, 2021). A site's number counts its element's sites in the structure's order.", "The gradients are those of the magnetic state, whose order, uneven filling of the orbitals or slight distortion can give a site a gradient or an asymmetry that the structure's symmetry forbids. Where it makes a site's atoms differ, the largest is given. An NQR line leaves out the hyperfine field of that order, which would split it.", "In our tests on five metals of lanthanides with 4f in the core, each relaxed in both codes, our DFT code's and VASP's gradients at atoms other than the lanthanide and Pt differed by up to a quarter, and small ones and their asymmetries by more.", "Any hyperfine field from the 4f moments of Tb is left out.", "The remaining notes are on the crystal's structure and ground state.", "Tb is calculated as trivalent, with its 4f electrons held in the core, so their moment and levels are left out. Its PAW file is pslibrary's, regenerated with an added f projector that was set by agreement with VASP.", "Without a U, r²SCAN+rVV10 can turn an insulating oxide or halide with moments into a metal.", "r²SCAN+rVV10 can give a metal moments that are too large, or that the real one lacks, and can choose the wrong order."], "caution": "Some of these results are doubtful; see the notes after them.", "structure": {"cell": {"a": 17.463, "b": 11.994, "c": 11.891, "beta": 104.07}, "sites": [["Tb", "4i", 0.1859, 0, 0.7249], ["Tb", "4i", 0.4947, 0, 0.8479], ["Tb", "8j", 0.0007, 0.1918, 0.8463], ["Tb", "8j", 0.1499, 0.3496, 0.0625], ["Tb", "8j", 0.1624, 0.3513, 0.3744], ["B", "4g", 0, 0.3292, 0], ["B", "4i", 0.332, 0, 0.7705], ["Br", "2a", 0, 0, 0], ["Br", "4i", 0.0096, 0, 0.6836], ["Br", "4i", 0.3303, 0, 0.1163], ["Br", "4i", 0.3341, 0, 0.4432], ["Br", "8j", 0.0051, 0.3347, 0.6603], ["Br", "8j", 0.1662, 0.1616, 0.225], ["Br", "8j", 0.1677, 0.1704, 0.5552], ["Br", "8j", 0.1711, 0.168, 0.8945]], "relaxed_in": "r²SCAN+rVV10", "starting_structure": "a measured one from the Crystallography Open Database"}, "values": {"sites": {"Tb1": {"Vzz_1e21_V_per_m2": null}, "Tb2": {"Vzz_1e21_V_per_m2": null}, "Tb3": {"Vzz_1e21_V_per_m2": null}, "Tb4": {"Vzz_1e21_V_per_m2": null}, "Tb5": {"Vzz_1e21_V_per_m2": null}, "B1": {"Vzz_1e21_V_per_m2": -0.09, "asymmetry": 0.86, "isotope": "11B", "quadrupole_coupling_size_MHz": 0.093, "highest_NQR_line_MHz": 0.052}, "B2": {"Vzz_1e21_V_per_m2": 0.07, "asymmetry": 0.92, "isotope": "11B", "quadrupole_coupling_size_MHz": 0.073, "highest_NQR_line_MHz": 0.042}, "Br1": {"Vzz_1e21_V_per_m2": -12.0, "asymmetry": 0.57, "Vzz_axis": "at 88° to its shortest bond (to Tb)", "isotope": "79Br", "quadrupole_coupling_size_MHz": 89.2, "highest_NQR_line_MHz": 46.9}, "Br2": {"Vzz_1e21_V_per_m2": -2.5, "asymmetry": 0.23, "Vzz_axis": "at 62° to its shortest bond (to Tb)", "isotope": "79Br", "quadrupole_coupling_size_MHz": 18.7, "highest_NQR_line_MHz": 9.41}, "Br3": {"Vzz_1e21_V_per_m2": 1.09, "asymmetry": 0.64, "Vzz_axis": "at 42° to its shortest bond (to Tb)", "isotope": "79Br", "quadrupole_coupling_size_MHz": 8.16, "highest_NQR_line_MHz": 4.35}, "Br4": {"Vzz_1e21_V_per_m2": -6.52, "asymmetry": 0.33, "Vzz_axis": "at 89° to its shortest bond (to Tb)", "isotope": "79Br", "quadrupole_coupling_size_MHz": 48.7, "highest_NQR_line_MHz": 24.8}, "Br5": {"Vzz_1e21_V_per_m2": -2.58, "asymmetry": 0.89, "Vzz_axis": "at 90° to its shortest bond (to Tb)", "isotope": "79Br", "quadrupole_coupling_size_MHz": 19.3, "highest_NQR_line_MHz": 10.8}, "Br6": {"Vzz_1e21_V_per_m2": -2.26, "asymmetry": 0.99, "isotope": "79Br", "quadrupole_coupling_size_MHz": 16.9, "highest_NQR_line_MHz": 9.72}, "Br7": {"Vzz_1e21_V_per_m2": -11.6, "asymmetry": 0.89, "Vzz_axis": "at 89° to its shortest bond (to Tb)", "isotope": "79Br", "quadrupole_coupling_size_MHz": 86.6, "highest_NQR_line_MHz": 48.7}, "Br8": {"Vzz_1e21_V_per_m2": -13.2, "asymmetry": 0.39, "Vzz_axis": "at 87° to its shortest bond (to Tb)", "isotope": "79Br", "quadrupole_coupling_size_MHz": 98.4, "highest_NQR_line_MHz": 50.4}}}, "ground_state": {"method": "r²SCAN+rVV10", "program": "our DFT code", "energy_above_hull_meV_per_atom": 1, "magnetic_order_without_4f_moments": "ferromagnetic", "kind_of_order_is_decided_in_this_method": false}, "notes_on_the_results": {"notes": ["In 10²¹ V/m², Vzz comes out as −19.8 (asymmetry 0.09) at Tb1, +6.62 (asymmetry 0.68) at Tb2, −17.6 (asymmetry 0.06) at Tb3, −10.6 (asymmetry 0.56) at Tb4 and −8.07 (asymmetry 0.56) at Tb5. That isn't given as a value, since the 4f electrons are frozen as a round shell, which leaves out their own gradient.", "By Löwdin's projections, Br1's p orbital along the axis of Vzz holds 1.87 electrons, and the two across it 1.74 each on average; Br7's p orbital along the axis of Vzz holds 1.87 electrons, and the two across it 1.76 each on average; Br8's p orbital along the axis of Vzz holds 1.87 electrons, and the two across it 1.74 each on average. These counts move charge from anions to cations, so they compare only between sites with like neighbours, and to about 0.03 electron. In our tests an imbalance of under 0.2 electron followed the gradient poorly.", "At B1 and B2, a coarser mesh of k-points may change the gradient by up to a quarter, or by 0.04 × 10²¹ V/m² where it is small.", "Where the asymmetry is near 1, Vzz's sign and axis say little.", "The remaining notes are on the crystal's structure and ground state.", "The magnetic order is undecided, since a rougher run with opposed spins, which are slight within the atomic spheres, ended near or below parallel spins and wasn't followed up."]}, "run_times": {"this_property": ["Our DFT code, r²SCAN+rVV10 single point with electric field gradients, 2 runs (43 atoms, spin-polarised): 2.6 min (48 k-points) and 3.9 min (84 k-points) on 16 vCPUs (AMD EPYC).", "Our DFT code, r²SCAN+rVV10 single point (43 atoms, 84 k-points, spin-polarised): 5.8 min on 16 vCPUs (AMD EPYC).", "Together these used 3.3 vCPU-hours."]}}